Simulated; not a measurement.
{"formula": "CaCu4Zn", "space_group": "F-43m", "property": "electric field gradients and quadrupole couplings", "method": {"name": "r²SCAN", "program": "dft", "known_error": "In our tests on 74 crystals, 83 quadrupole couplings of various elements lay typically 10% from the measured ones, and within 25% four times in five, though small ones can be far off."}, "notes": ["The gradients are for atoms at rest. Vzz is the tensor's principal value of largest size. A coupling is the size of eQVzz/h, for the isotope's tabulated quadrupole moment Q (Stone, IAEA, INDC(NDS)-0833, 2021)."], "values": {"sites": {"Ca": {"Vzz_1e21_V_per_m2": 0.0}, "Cu": {"Vzz_1e21_V_per_m2": -5.27, "asymmetry": 0.0, "Vzz_axis": "along ⟨111⟩", "isotope": "63Cu", "quadrupole_coupling_size_MHz": 28.0, "highest_NQR_line_MHz": 14.0}, "Zn": {"Vzz_1e21_V_per_m2": 0.0}}}, "structure": {"cell": {"a": 7.052}, "sites": [["Ca", "4a", 0, 0, 0], ["Cu", "16e", 0.6239, 0.6239, 0.6239], ["Zn", "4c", 0.25, 0.25, 0.25]], "relaxed_in": "r²SCAN", "starting_structure": "a calculated one from the Alexandria database"}, "ground_state": {"method": "r²SCAN", "program": "dft", "energy_above_hull_meV_per_atom": 63, "magnetic_order": "none"}, "notes_on_the_results": {"notes": ["Among the atoms of Cu, Vzz lies along 4 different directions.", "By Löwdin's projections, Cu's d orbitals hold 9.78 electrons, and dxy + dx²−y² − (dxz + dyz)/2 − dz² is +0.02, with z along the axis of Vzz. These counts move charge from anions to cations, so they compare only between sites with like neighbours, and to about 0.03 electron. A positive imbalance makes Vzz more positive, but uneven p orbitals, which aren't counted, often outweigh it."]}, "run_times": {"this_property": ["r²SCAN single point with electric field gradients, 2 runs (6 atoms): 10 s (13×13×13 k-mesh) and 18 s (17×17×17 k-mesh) on 4 vCPUs (AMD EPYC).", "r²SCAN single point (6 atoms, 1,024 k-points): 8 s on 4 vCPUs (AMD EPYC).", "Together these used 2.4 vCPU-minutes."]}}